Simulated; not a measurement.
{"material": "amorphous SiO₂/largely crystalline HfO₂ with an oxide layer of 50% Ba and 50% La, at 3.6×10¹⁴ cations/cm²", "family": "thinner and thicker dipole layers between amorphous silica and largely crystalline hafnia", "design": {"dopant": "La", "codopant": "Ba", "share": 50, "cations": 4}, "added_cations_1e14_per_cm2": {"Ba": 1.81, "La": 1.81}, "method": "Learned potentials made this structure. NEP89 quenched the two films, and PET-MAD relaxed them, and then, with every mass set to 25 u, melted the middle of the stack at 5000 K, held it at 3200 K for 4.5 ps, cooled it to 1400 K in 9 ps and then to 100 K, and relaxed it. r²SCAN at 500 eV (PAW, Γ point, dipole correction) then relaxed it for up to 12 steps, towards 0.12 eV/Å. Atoms tagged 0 stayed where the potentials put them, and those tagged 2 moved as one body. The undoped stacks' and crystalline oxides' values were calculated beforehand in the DFT code, with the same PAW files. A threshold shift is the vacuum step of a blank, which is the same stack with a layer of HfO₂, less this stack's. The blank's layer has as many cations as this one. What HSE06 adds to the blank is taken from a blank with eight. No cell was tested for whether bonds still join the silica to the hafnia.", "check_against_measurements": "At this dose the method failed its check. With La, Al and Y, mean shifts from the blank were 0.165 V off, where predicting no shift gives 0.166, though the three came out in the measured order. From the stack with no layer, which wasn't the check's zero, they were 0.05 V off. The measured values were interpolated or scaled from other doses, and the other elements and quantities are unchecked at this one. No measured shift was compared for Ba. Measured with La alone, in other stacks: −55 mV for each 10¹⁴/cm² (Suarez-Segovia et al., IEEE Electron Device Letters), and −0.35 V from a cap of unknown dose (Sato et al., VLSI Symposium 2008).", "limits": "There is no silicon channel, gate metal or fixed charge, and the layer was put at the interface by hand. The potentials have no explicit long-range electrostatics. PET-MAD's energies favour large dipoles more than r²SCAN's do, so it probably exaggerates differences between layers. The slab's free faces can set its gap. The melt's height is fixed by an assumed volume for each oxide, which the added thickness mostly repeats.", "note": "This is one small glass. Its step scatters from glass to glass by 0.6 to 1.2 V, depending on the layer, so only the mean of many is a prediction. A state's shares are as the DFT code divides it among the atoms, and another division would give other shares.", "zero_of_the_shifts": "The blank only adds HfO₂ to HfO₂, which should shift nothing, yet its vacuum step lies 0.21 ± 0.05 V from that of the stack with no layer, for an unknown cause. So the zero of these shifts is unsure by about that much, and those from the blank were mostly more negative than the measured ones.", "threshold_shift_of_all_cells_V": {"mean": -0.642, "standard_error": 0.069, "cells": 128, "mean_from_the_stack_with_no_layer": -0.429}, "r2SCAN": {"vacuum_step_hafnia_less_silica_eV": -1.005, "slab_gap_eV": 4.084, "highest_filled_state_shares": {"O": 0.94, "Si": 0.03, "Hf": 0.01, "La": 0.03, "Ba": 0.0}, "lowest_empty_state_shares": {"O": 0.4, "Si": 0.0, "Hf": 0.6, "La": 0.0, "Ba": 0.0}, "threshold_shift_V": -1.241, "largest_force_left_eV_per_angstrom": 0.079, "dopants": {"Ba": {"effective_coordination_number": 6.08, "oxygen_bond_angstrom": 2.839, "share_of_its_oxygens_on_Si": 0.67, "share_of_its_oxygens_on_Hf": 0.67}, "La": {"effective_coordination_number": 5.1, "oxygen_bond_angstrom": 2.445, "share_of_its_oxygens_on_Si": 0.75, "share_of_its_oxygens_on_Hf": 0.5}}, "Si_O_Si_bridges": 42, "oxygens_on_one_Si": 12, "O_O_bonds": 0}, "structure_from_the_learned_potentials": {"cell_angstrom": [10.5, 10.5, 28.0], "elements": "O O O O Si Si O Si Si Si Si O O Si O O O O Si O O O Si O O O Si Si O Si Si Si Si O O O O Si O O O Si O Si O O O O Si O O O O O O Si Si O Si O O O O O Si O O O O Si O O Hf O O O O O O O O O O O O O O Hf O Hf O Hf O O Hf O O O O O Hf Hf O Hf O O O O O Hf O Hf Hf Hf O Hf O Hf O Hf O O O O O O Hf Hf Hf O Hf O O O Hf Hf Hf O O O O Hf Hf O O O La La Ba O O Ba O", "tags": "111001101011111101001001001001000101011101111011100000110100111010100101112111121122211222112212121121212222222112221212121211122212112121121112111111111", "positions_angstrom": [[1.348, 2.547, 9.501], [1.77, 4.374, 13.521], [1.354, 3.23, 15.839], [1.158, 9.436, 7.229], [10.282, 9.322, 8.035], [7.875, 4.101, 14.631], [2.725, 0.379, 10.397], [3.871, 9.848, 6.543], [1.686, 1.562, 10.767], [7.702, 5.45, 6.494], [3.963, 0.139, 9.409], [3.76, 4.854, 11.811], [1.26, 4.683, 11.028], [8.1, 7.859, 11.784], [4.55, 7.169, 10.874], [9.062, 9.931, 14.415], [6.388, 6.367, 6.295], [1.444, 0.915, 13.932], [8.786, 3.986, 8.888], [4.925, 8.612, 6.373], [10.266, 4.593, 8.907], [4.45, 1.598, 8.864], [5.206, 7.167, 7.056], [0.337, 0.781, 11.264], [5.641, 7.363, 8.621], [8.546, 9.056, 5.455], [2.467, 4.098, 14.979], [4.771, 2.083, 7.351], [7.656, 3.997, 5.76], [1.17, 4.177, 9.497], [1.164, 9.407, 5.617], [3.706, 4.853, 7.951], [9.131, 0.048, 5.858], [4.671, 4.878, 9.258], [3.899, 6.18, 7.016], [8.292, 3.884, 10.435], [9.299, 10.493, 7.488], [7.703, 4.852, 11.637], [7.091, 8.145, 10.577], [5.955, 4.225, 17.217], [9.624, 7.906, 7.574], [0.241, 9.628, 11.251], [2.529, 5.673, 15.492], [7.515, 9.763, 14.0], [5.083, 9.684, 10.084], [0.422, 7.996, 5.209], [1.333, 9.185, 12.421], [6.261, 5.336, 11.163], [4.751, 5.538, 10.738], [3.931, 3.467, 7.119], [6.352, 2.299, 7.219], [4.395, 0.877, 6.308], [0.125, 0.099, 5.152], [2.744, 9.601, 5.358], [7.389, 8.265, 13.194], [2.071, 9.949, 13.802], [9.46, 7.758, 5.939], [9.412, 8.804, 11.726], [7.792, 2.586, 6.565], [8.871, 6.288, 5.719], [7.457, 4.088, 13.015], [9.449, 3.824, 14.594], [8.547, 6.275, 11.841], [8.246, 1.367, 5.576], [5.574, 8.142, 10.033], [8.867, 2.793, 7.777], [2.484, 2.504, 11.815], [2.251, 5.004, 8.65], [7.91, 5.144, 8.1], [2.345, 4.1, 12.076], [3.472, 9.816, 8.131], [0.197, 9.315, 9.623], [2.05, 2.299, 17.49], [0.772, 7.655, 17.119], [1.509, 9.455, 22.846], [6.776, 0.483, 13.293], [0.488, 5.702, 18.558], [5.79, 9.482, 18.829], [5.746, 5.964, 18.962], [6.752, 5.957, 22.848], [3.209, 9.482, 19.102], [3.821, 3.251, 14.838], [1.824, 7.705, 21.029], [9.567, 9.46, 22.796], [9.563, 5.964, 22.803], [0.703, 0.693, 17.028], [0.46, 2.553, 18.71], [5.604, 0.707, 22.417], [4.354, 4.214, 20.836], [8.196, 5.96, 21.327], [6.016, 7.613, 17.1], [4.674, 7.727, 18.724], [4.354, 0.707, 20.831], [7.079, 4.209, 21.033], [7.191, 5.898, 17.38], [7.078, 0.708, 21.032], [3.236, 6.11, 19.181], [4.31, 5.967, 22.794], [8.47, 6.004, 19.144], [8.523, 4.155, 17.28], [5.608, 4.209, 22.42], [4.597, 0.689, 18.691], [7.078, 7.709, 21.035], [4.635, 4.21, 18.761], [1.827, 0.707, 21.029], [9.606, 0.709, 20.842], [9.566, 2.458, 22.797], [6.753, 9.459, 22.849], [1.824, 4.211, 21.023], [2.942, 9.456, 21.313], [4.311, 9.46, 22.786], [9.811, 0.666, 18.666], [1.908, 9.438, 17.284], [0.361, 0.707, 22.424], [9.605, 4.211, 20.844], [5.603, 7.708, 22.421], [3.699, 9.916, 13.781], [0.362, 4.208, 22.424], [8.552, 7.743, 17.093], [0.359, 7.706, 22.427], [0.49, 9.447, 18.816], [1.508, 5.954, 22.847], [8.485, 9.446, 19.1], [1.508, 2.461, 22.84], [5.719, 2.441, 18.964], [3.216, 2.304, 19.204], [7.144, 2.498, 17.444], [2.944, 5.959, 21.315], [8.194, 9.459, 21.325], [4.311, 2.46, 22.785], [9.73, 4.174, 18.811], [6.752, 2.458, 22.844], [8.486, 0.736, 17.134], [3.356, 7.795, 17.139], [8.196, 2.458, 21.323], [9.835, 7.696, 18.65], [2.943, 2.46, 21.311], [5.925, 0.819, 17.035], [8.44, 2.391, 19.187], [9.606, 7.706, 20.843], [7.158, 2.759, 15.321], [2.162, 6.105, 17.444], [7.167, 9.458, 17.316], [4.353, 7.707, 20.833], [3.272, 0.675, 17.07], [6.604, 9.429, 15.331], [10.048, 1.614, 14.904], [5.075, 1.271, 14.656], [10.048, 7.429, 14.728], [3.017, 4.177, 17.549], [7.418, 5.553, 15.291], [4.711, 7.554, 14.691], [1.661, 9.086, 15.157]]}, "structure_after_r2SCAN": {"cell_angstrom": [10.5, 10.5, 28.0], "elements": "O O O O Si Si O Si Si Si Si O O Si O O O O Si O O O Si O O O Si Si O Si Si Si Si O O O O Si O O O Si O Si O O O O Si O O O O O O Si Si O Si O O O O O Si O O O O Si O O Hf O O O O O O O O O O O O O O Hf O Hf O Hf O O Hf O O O O O Hf Hf O Hf O O O O O Hf O Hf Hf Hf O Hf O Hf O Hf O O O O O O Hf Hf Hf O Hf O O O Hf Hf Hf O O O O Hf Hf O O O La La Ba O O Ba O", "tags": "111001101011111101001001001001000101011101111011100000110100111010100101112111121122211222112212121121212222222112221212121211122212112121121112111111111", "positions_angstrom": [[1.321, 2.536, 9.487], [1.788, 4.324, 13.506], [1.436, 3.094, 15.796], [1.158, 9.436, 7.229], [10.282, 9.322, 8.035], [7.963, 3.971, 14.601], [2.729, 0.367, 10.383], [3.871, 9.848, 6.543], [1.671, 1.536, 10.744], [7.702, 5.45, 6.494], [3.974, 0.133, 9.408], [3.75, 4.83, 11.775], [1.244, 4.671, 11.02], [8.149, 7.782, 11.738], [4.595, 7.146, 10.885], [9.128, 9.77, 14.395], [6.388, 6.367, 6.295], [1.478, 0.769, 13.9], [8.786, 3.986, 8.888], [4.925, 8.612, 6.373], [10.259, 4.604, 8.899], [4.45, 1.598, 8.864], [5.206, 7.167, 7.056], [0.338, 0.73, 11.248], [5.641, 7.363, 8.621], [8.546, 9.056, 5.455], [2.538, 3.955, 14.919], [4.771, 2.083, 7.351], [7.656, 3.997, 5.76], [1.162, 4.173, 9.487], [1.164, 9.407, 5.617], [3.706, 4.853, 7.951], [9.131, 0.048, 5.858], [4.689, 4.878, 9.243], [3.899, 6.18, 7.016], [8.286, 3.822, 10.416], [9.299, 10.493, 7.488], [7.721, 4.785, 11.625], [7.124, 8.117, 10.555], [6.039, 4.055, 17.172], [9.624, 7.906, 7.574], [0.28, 9.572, 11.23], [2.668, 5.511, 15.461], [7.585, 9.616, 13.971], [5.099, 9.676, 10.08], [0.422, 7.996, 5.209], [1.4, 9.1, 12.35], [6.262, 5.265, 11.198], [4.771, 5.514, 10.734], [3.931, 3.467, 7.119], [6.352, 2.299, 7.219], [4.395, 0.877, 6.308], [0.125, 0.099, 5.152], [2.744, 9.601, 5.358], [7.449, 8.133, 13.165], [2.133, 9.82, 13.75], [9.46, 7.758, 5.939], [9.458, 8.728, 11.686], [7.792, 2.586, 6.565], [8.871, 6.288, 5.719], [7.519, 4.005, 12.996], [9.54, 3.714, 14.542], [8.582, 6.197, 11.767], [8.246, 1.367, 5.576], [5.597, 8.133, 10.035], [8.867, 2.793, 7.777], [2.465, 2.484, 11.784], [2.251, 5.004, 8.65], [7.91, 5.144, 8.1], [2.339, 4.075, 12.049], [3.472, 9.816, 8.131], [0.221, 9.293, 9.603], [2.137, 2.128, 17.427], [0.865, 7.485, 17.066], [1.604, 9.274, 22.791], [6.872, 0.335, 13.236], [0.572, 5.521, 18.481], [5.877, 9.315, 18.784], [5.838, 5.796, 18.916], [6.847, 5.776, 22.793], [3.296, 9.308, 19.041], [3.866, 3.087, 14.716], [1.919, 7.524, 20.974], [9.662, 9.279, 22.741], [9.658, 5.783, 22.748], [0.795, 0.518, 16.981], [0.543, 2.383, 18.635], [5.699, 0.526, 22.362], [4.449, 4.033, 20.781], [8.291, 5.78, 21.271], [6.106, 7.454, 17.058], [4.763, 7.56, 18.672], [4.449, 0.526, 20.776], [7.175, 4.028, 20.978], [7.276, 5.732, 17.342], [7.174, 0.528, 20.977], [3.327, 5.933, 19.125], [4.405, 5.786, 22.739], [8.564, 5.828, 19.09], [8.608, 3.978, 17.234], [5.703, 4.028, 22.365], [4.681, 0.52, 18.634], [7.173, 7.528, 20.98], [4.724, 4.04, 18.71], [1.922, 0.526, 20.974], [9.701, 0.528, 20.787], [9.661, 2.278, 22.742], [6.848, 9.278, 22.793], [1.92, 4.03, 20.968], [3.037, 9.276, 21.257], [4.406, 9.279, 22.73], [9.903, 0.495, 18.608], [1.993, 9.268, 17.228], [0.456, 0.526, 22.368], [9.7, 4.03, 20.788], [5.699, 7.527, 22.366], [3.761, 9.8, 13.713], [0.457, 4.027, 22.369], [8.647, 7.574, 17.036], [0.454, 7.525, 22.372], [0.576, 9.272, 18.758], [1.603, 5.773, 22.792], [8.57, 9.272, 19.037], [1.604, 2.28, 22.785], [5.805, 2.273, 18.926], [3.291, 2.115, 19.142], [7.229, 2.33, 17.411], [3.04, 5.778, 21.26], [8.289, 9.278, 21.27], [4.406, 2.278, 22.73], [9.821, 4.0, 18.758], [6.848, 2.277, 22.789], [8.584, 0.577, 17.081], [3.445, 7.622, 17.085], [8.291, 2.277, 21.268], [9.926, 7.519, 18.588], [3.038, 2.279, 21.255], [6.02, 0.655, 17.002], [8.528, 2.219, 19.136], [9.702, 7.525, 20.787], [7.27, 2.612, 15.277], [2.255, 5.934, 17.394], [7.251, 9.29, 17.275], [4.448, 7.526, 20.778], [3.365, 0.504, 16.998], [6.66, 9.294, 15.288], [10.083, 1.481, 14.888], [5.155, 1.112, 14.593], [10.113, 7.258, 14.675], [3.114, 3.996, 17.503], [7.508, 5.41, 15.269], [4.749, 7.428, 14.655], [1.756, 8.914, 15.084]]}, "run_times": ["melt and quench of 2 cells with the learned potential PET-MAD, 64 runs (153 atoms): 1,863 to 4,908 s each on 4 vCPUs (AMD EPYC, Intel Xeon).", "r²SCAN relaxation, 128 runs (153 atoms): 119 to 816 s each on 16 vCPUs (AMD EPYC, Intel Xeon).", "HSE06 single point, 4 runs (153 atoms): 329 to 444 s each on 16 vCPUs (AMD EPYC)."]}